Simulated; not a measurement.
{"formula": "Rb3AuSn4", "space_group": "Pmmn", "property": "large polarons", "method": {"name": "r²SCAN, by Fröhlich's model and Feynman's solution of it, from the band masses, the Born charges and the vibrations at Γ", "program": "dft", "known_error": "In our tests on six simple semiconductors and halides, the electrons' coupling lay within 20% of the value that follows from measurements in five (listed by Devreese, arXiv:cond-mat/0004497) and was half of it in CuCl (whose measured phonon we took from memory), and holes, edges of d or f bands and compounds of Pb, Bi or Po weren't tested."}, "notes": ["Spin–orbit coupling is left out. Where an edge is made of the levels of Au or Sn, other than s levels, it can change that carrier's mass severalfold, and the other values change with the mass.", "Masses are in electron masses, at the polar phonons' energy from each band edge, and α is the Fröhlich coupling. The model leaves out short-range forces, which can trap a carrier whatever its α.", "Here k is in the reciprocal vectors of the cell that is given.", "The remaining notes are on the crystal's structure and ground state.", "In an intermetallic compound, boride, carbide or silicide of a transition metal, the gap in r²SCAN can be too wide as well as too narrow."], "caution": "Some of these results are doubtful; see the notes after them.", "values": {"electron_frohlich_coupling": null, "electron_polaron_binding_meV": null, "electron_polaron_mass_m_e": null, "hole_frohlich_coupling": null, "hole_polaron_binding_meV": null, "hole_polaron_mass_m_e": null, "mean_longitudinal_polar_phonon_meV": null}, "structure": {"origin_choice": 2, "cell": {"a": 7.263, "b": 13.219, "c": 6.625}, "sites": [["Rb", "2a", 0.25, 0.25, 0.0577], ["Rb", "4e", 0.25, 0.0075, 0.669], ["Au", "2b", 0.25, 0.75, 0.8137], ["Sn", "4e", 0.25, 0.6328, 0.1658], ["Sn", "4f", 0.5358, 0.25, 0.5394]], "relaxed_in": "r²SCAN", "starting_structure": "a calculated one from the Materials Project"}, "ground_state": {"method": "r²SCAN", "program": "dft", "energy_above_hull_meV_per_atom": 0, "magnetic_order": "none"}, "notes_on_the_results": {"notes": ["A polar vibration is so soft that the coupling depends on small errors in the forces. The lowest polar one lies at 31 cm⁻¹, and its kinetic energy is 89% Rb. Adding (2.5 meV)² to the square of each vibration's energy changes the coupling by more than our limit of 8%.", "ε∞ is 9.79 and ε₀ is 13.4, and 1/ε∞ − 1/ε₀, as a mean over directions, is 0.0328. The longitudinal polar modes that screen most lie between 4 and 12 meV. Of all this, only ε∞ counts as a value.", "Electrons, at the zone-boundary point k = (0.5, 0.5, 0): the conductivity mass is 0.45, and α uses ⟨√m⟩² = 0.47, over 2 bands. Summed over the polar modes, α is 1.03, and with a mean phonon of 8 meV the length √(ħ/2mω) is 32.2 Å. The polaron is bound by 8.1 meV, and its mass is 0.53. By direction and band, the masses run from about 0.34 to 1.1 or more, so one mass stands for them only roughly. None of these numbers for the electrons counts as a value, since they rest on that soft vibration.", "Holes, at the zone-boundary point k = (0.5, 0.5, 0.5): the conductivity mass is 0.44, and α uses ⟨√m⟩² = 0.66, over 2 bands. Summed over the polar modes, α is 1.45, and with a mean phonon of 8 meV the length √(ħ/2mω) is 27.5 Å. The polaron is bound by 11.3 meV, and its mass is 0.65. With the band's anisotropy, the coupling is taken to add to the polaron's mass as α = 2.01 would in a round band. By direction and band, the masses run from about 0.18 to 14 or more, so one mass stands for them only roughly. Another valley at Γ, 0.05 eV further from the gap, is left out. None of these numbers for the holes counts as a value, since they rest on that soft vibration.", "The lowest vibration at Γ, at 20 cm⁻¹, is too near zero to tell whether the crystal would distort.", "With so narrow a calculated gap, ε∞ and a light band's mass can be far off, and the polarons' values with them."]}, "run_times": {"this_property": ["r²SCAN DFPT Γ-point phonons, permittivity and Born charges with their ground state (16 atoms, 48 k-points, 168-point k-mesh for the density and further k-points of its own for the field's response): 8.2 min on 16 vCPUs (Intel Xeon).", "r²SCAN single point with band energies, 3 runs (16 atoms, 48 k-points): from 11 s (bands at 14 k-points) to 44 s (bands at 56 k-points) on 16 vCPUs (Intel Xeon), summing to 85 s.", "r²SCAN single point with band energies (16 atoms, 48 k-points, bands at 4 k-points): 36 s on 4 vCPUs (Intel Xeon).", "Together these used 2.6 vCPU-hours."]}}